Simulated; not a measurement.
{"title": "Selective deposition: a molecule's loss from a full layer of SiMe₃(NMe₂) [(dimethylamino)trimethylsilane] on bare Ru(0001), by NH₃ [ammonia]", "notation": "A star marks what is bound to the surface. Where an atom or a bond is called the face's, it may be the layer's.", "scope": "Only a few sorts of loss were searched, and “the by-product” is whatever leaves the layer. The co-reactant has to react within the layer. Any that splits elsewhere on the metal and diffuses in is left out. No other isomer of what leaves was searched.", "series": [{"series": "Selective deposition: a molecule's loss from a layer of SiMe₃(NMe₂) [(dimethylamino)trimethylsilane] on each surface, by NH₃ [ammonia]", "what_changes": "the surface"}, {"series": "Selective deposition: a molecule's loss from a layer of each inhibitor on bare Ru(0001), by NH₃ [ammonia]", "what_changes": "the inhibitor"}, {"series": "Selective deposition: a molecule's loss from a layer of SiMe₃(NMe₂) [(dimethylamino)trimethylsilane] on bare Ru(0001), by each co-reactant", "what_changes": "the co-reactant"}], "method": {"slab": "The slab was cut from the bulk crystal, with 4 atomic layers. The lowest 2 are held at the bulk's places. Its pattern was then repeated in a wider cell. It carries a layer of SiC₅H₁₄N from SiMe₃(NMe₂), held by C–Ru and N–Ru bonds (SiMe₃(NMe₂) → SiC₅H₁₄N* + ½ H₂), with 3 in the cell, or 1.9 per nm². Learned potentials proposed that packing, and it's full by our own criterion. For each sort of loss up to three molecules were tried, from the half that the potential finds better held (or the nearest pairs, for a disulfide), and the easiest is given. A weaker one may go sooner, and the last ones later. For this record DFT relaxed all but the 50 held atoms of the slab's 163 (Ru₁₀₀Si₃C₁₅H₄₂N₃), in a periodic cell of 13.49 by 13.49 Å at 120° (1.57 nm²) that is 27.5 Å high.", "dft": "Plane-wave PAW DFT, with a cutoff of 510 eV (around which the plane waves fade out), a 2×2 mesh of k-points shifted from Γ by 0.5 and 0.5 of a step, Gaussian smearing of 0.2 eV and a dipole correction. Each gas is one molecule in a box, at the same cutoff. Structures were converged on r²SCAN+rVV10's own forces, to 0.03 eV/Å unless a doubt says otherwise, by our optimiser, in which a learned potential only chooses the next point. Each energy is then a single point with a search for lower electronic states, magnetic ones included. The values in optB88-vdW, rev-vdW-DF2 and RPBE are such single points on r²SCAN+rVV10's structures, and not those methods' own minima or saddles. RPBE has no dispersion term, so can put a state that dispersion binds, as it does a large adsorbed molecule, far too high.", "search_for_poses": "The bound state is the lowest unreacted one that the searches for reactions met, so only places near the reacting sites were tried.", "search_for_reactions": "The sorts of reaction were chosen by rule, from the molecule's groups and the face's sites. Each was searched with the potential PET-MAD (PET-MAD-S 1.6, learned from r²SCAN without spin), with D3(BJ) added, from many docked starts at a few sites of each kind, by climbing from half-made bonds and by driving them. DFT followed the likeliest paths of the likeliest sorts, going by their tops and by how firmly their products are held. A product is its own path's, and a lower one may lie at another site. A saddle has a negative curvature in DFT, and was followed down on both sides. No barrier was searched for between the gas, the bound state and a path's own start. A lower path, or another reaction altogether, may exist.", "warnings": "The optimiser's points go through the program's interface for dynamics, which can warn of a trajectory's energy whenever the search jumps to an unrelated structure. A real change of electronic state at a given structure shows against its single point, and is then listed as a doubt.", "states": "All of these are r²SCAN+rVV10's, unless a key names another method. An atom's number is its place in the cell, and a bonded neighbour is any atom within about 1.3 times the sum of the covalent radii, which at a saddle can be a mere contact. Energies count from the surface before the step, with any arriving gas far away. An imaginary wavenumber is from DFT's curvature along a direction that the optimiser's model gave, so its size is a lower limit. Where a molecule has no bound empty level, its LUMO is a state of its box. A d band's centre is taken from 10 eV below the Fermi level to 5 eV above. The dipole is the whole cell's, and is positive where its positive end is on top. Lists of vibrations hold the other atoms still, and so can give a smaller imaginary one. Positions are those of the molecule and the atoms that hold it, with the vacuum along +z."}, "known_errors": ["This method's transition states missed our check against measurements: r²SCAN+rVV10 put 18 of 19, mostly of small molecules on silicon and metals, lower against the gas than experiments do, and was off by 0.38 eV on average (76% of their mean size, or 3.7 decades in a rate at 250 °C), and rev-vdW-DF2 by 0.30 eV (59%). A second check judged r²SCAN+rVV10's mean errors by pass marks that we fixed beforehand. Its measurements are mostly of small molecules, and its desorptions mostly of weakly bound ones, near 200 K. The 55 free-energy barriers to desorption from metals were 22% off, mostly too high, which passes, but is no better than guessing one value for all (rev-vdW-DF2 was 30% off, mostly too low, and misses). Without Au and Ag r²SCAN+rVV10's error is 32%, which would miss. The 31 on bare oxides and graphite were 18% off, which passes (rev-vdW-DF2 was 29% off, and misses). The 20 prefactors of desorption were 1.5 decades off, mostly too high, which only just passes, but is no better than guessing one value for all. The 16 free-energy barriers to a first reaction on metals were 26% off, mostly too low, which misses (rev-vdW-DF2 was 26% off, mostly too low, and misses). The 14 free-energy barriers to a layer's decomposition on metals were 51% off, mostly too high, which misses, and is no better than guessing one value for all (rev-vdW-DF2 was 50% off, and misses). The worst was four times too high, in a perfect layer that left its fragments no free site, and 3 more layers gave no value. The 10 chances that a precursor reacts at a collision were 4.2 decades off, too high in 8, which misses, and is no better than guessing one value for all (rev-vdW-DF2 was 4.0 decades off, too high in 8, and misses). About half of those references are our estimates from the dose that saturates a face, whereas the calculation is for its best site. The 12 chances that H₂ or CH₄ reacts at a collision with a metal were 1.6 decades off, too high in 12, which passes (rev-vdW-DF2 was 1.0 decades off, too high in 10, and passes). The 43 full layers' densities were 27% off, which misses. On metals the outcome was right for 42 of 43 molecules that react on heating, and 18 of 27 that leave whole, which misses. Another 5 of its slowest cases hadn't ended. No rate was checked for a precursor of Mo, Ru or Hf, on a native oxide, or for any precursor on a layer.", "Outside the rates, energies are electronic ones, extrapolated to no smearing, with no zero-point, thermal or entropy terms and no spin–orbit coupling. They hold for this slab and coverage, and the slab's size wasn't varied for this case.", "The layer is one small, perfect patch, and its neighbours' rearranging adds noise to every energy. A molecule beside a gap, a step or an earlier loss may go much sooner. One that has made further bonds to the face or to its neighbours, which this layer leaves out, may go much later.", "These are calculated steps on ideal slabs, and no forecast of whether or where a film grows, even where the methods agree. A rule that we built on such steps called 22 of 50 published cases of selective deposition rightly (44%), where always saying “no selectivity” gets 25."], "doubts": ["Some of these results are doubtful; see the notes after them."], "binding": {"value": {"quantity": "adsorption energy, which is negative where it binds. With its sign turned it's the barrier to desorption, if none lies in the way of adsorption", "eV": {"r²SCAN+rVV10": -0.83, "optB88-vdW": -0.72, "rev-vdW-DF2": -0.67, "RPBE": 0.06}, "agreement": "The slab's 3 methods with dispersion agree on the sign, and span 0.16 eV, or 19% of r²SCAN+rVV10's value. RPBE, without dispersion, has the opposite sign to r²SCAN+rVV10."}, "held_by": "1 bond between its N and the face's Ru", "shortest_distances_Å": {"its N to the face's Ru": 2.18}, "states": {"the surface alone": {"bonded_neighbours_Å": {"Ru100": "9 Ru at 2.57 to 2.70"}, "bader_charges_e": {"Ru100": -0.06}, "work_function_eV": 3.06, "d_band_centres_from_the_fermi_level_eV": {"Ru100": -1.68}, "dipole_e_Å": 1.84}, "the free molecule": {"bonded_neighbours_Å": {"N164": "H166 1.01, H165 1.01, H167 1.01", "H167": "N164 1.01"}, "bader_charges_e": {"N164": -1.05, "H167": 0.35}, "homo_lumo_gap_eV": {"r²SCAN+rVV10": 6.23}}, "the bound molecule": {"bonded_neighbours_Å": {"Ru100": "N164 2.18, 9 Ru at 2.60 to 2.73", "N164": "H166 1.01, H165 1.01, H167 1.01, Ru100 2.18", "H167": "N164 1.01"}, "bader_charges_e": {"Ru100": 0.13, "N164": -1.09, "H167": 0.4, "sum over the atoms from the gas": 0.1}, "work_function_eV": 2.86, "dipole_e_Å": 2.0}}, "vibrations": {"method": "r²SCAN+rVV10, harmonic, with imaginary wavenumbers written as negative", "moving_atoms": "H3N", "zero_point_energy_less_the_reactants_eV": 0.12, "wavenumbers_per_cm": [3562, 3561, 3431, 1618, 1616, 1085, 561, 559, 367, 198, 189, 187]}, "positions_Å": "Ru100 -4.04 10.12 12.34; N164 -4.04 10.12 14.52; H165 -3.14 9.79 14.85; H166 -4.20 11.06 14.85; H167 -4.78 9.51 14.85"}, "reactions": [{"sort": "the group's replacement by the co-reactant", "equation": "C₅H₁₄NSi* + NH₃ → SiMe₃(NMe₂) + NH₂*", "reacting_bonds": {"where_the_path's_search_began": "at a Ru atom bonded to nine Ru, for the second molecule that was tried", "bonds_to_form": ["H165–C102"], "bonds_to_break": ["N164–H165"], "pairs_that_the_search_drew_together": ["N164–Ru100"], "bonds_free_to_break_or_stay": ["C102–Ru78", "C102–Ru79", "C102–Ru99", "N114–Ru98"]}, "outcome": "One saddle was found on the path.", "values": [{"quantity": "barrier, from the bound molecule to the highest saddle", "eV": {"r²SCAN+rVV10": 1.57, "optB88-vdW": 1.49, "rev-vdW-DF2": 1.51, "RPBE": 1.49}, "agreement": "The slab's 3 methods with dispersion span 0.08 eV, or 5% of r²SCAN+rVV10's value."}, {"quantity": "energy of the highest saddle, from the reactants apart", "eV": {"r²SCAN+rVV10": 0.74, "optB88-vdW": 0.77, "rev-vdW-DF2": 0.84, "RPBE": 1.55}, "agreement": "The slab's 3 methods with dispersion agree on the sign, and span 0.10 eV, or 14% of r²SCAN+rVV10's value. RPBE, without dispersion, has the same sign as r²SCAN+rVV10."}, {"quantity": "reaction energy with all the products on the surface, from the reactants apart", "eV": {"r²SCAN+rVV10": -0.46, "optB88-vdW": -0.55, "rev-vdW-DF2": -0.39, "RPBE": -0.02}, "agreement": "The slab's 3 methods with dispersion agree on the sign, and span 0.16 eV, or 35% of r²SCAN+rVV10's value."}, {"quantity": "reaction energy with the by-product in the gas, from the reactants apart", "eV": {"r²SCAN+rVV10": 0.57, "optB88-vdW": 0.4, "rev-vdW-DF2": 0.37, "RPBE": -1.12}, "agreement": "The slab's 3 methods with dispersion agree on the sign, and span 0.20 eV, or 35% of r²SCAN+rVV10's value. RPBE, without dispersion, has the opposite sign to r²SCAN+rVV10."}, {"quantity": "desorption energy of the by-product, which includes the surface's relaxation afterwards, with no barrier searched for", "eV": {"r²SCAN+rVV10": 1.04, "optB88-vdW": 0.95, "rev-vdW-DF2": 0.77, "RPBE": -1.1}, "agreement": "The slab's 3 methods with dispersion agree on the sign, and span 0.27 eV, or 26% of r²SCAN+rVV10's value. RPBE, without dispersion, has the opposite sign to r²SCAN+rVV10."}], "states": [{"state": "the path's start", "is": "a minimum", "energy_eV": -0.83, "lengths_Å": {"H165–C102": 2.74, "N164–H165": 1.01, "N164–Ru100": 2.18, "C102–Ru78": 2.34, "C102–Ru79": 2.65, "C102–Ru99": 2.18, "N114–Ru98": 2.36}, "bonded_neighbours_Å": {"Ru78": "H104 1.92, C102 2.34, 9 Ru at 2.57 to 2.76", "Ru79": "9 Ru at 2.56 to 2.75", "Ru98": "N114 2.36, 9 Ru at 2.64 to 2.76", "Ru99": "C102 2.18, 9 Ru at 2.57 to 2.74", "Ru100": "N164 2.18, 9 Ru at 2.60 to 2.73", "C102": "H103 1.11, H104 1.16, Si101 1.86, Ru99 2.18, Ru78 2.34", "N114": "C115 1.48, C113 1.48, Si101 1.81, Ru98 2.36", "N164": "H166 1.01, H165 1.01, H167 1.01, Ru100 2.18", "H165": "N164 1.01"}, "bader_charges_e": {"Ru78": 0.03, "Ru79": 0.01, "Ru98": 0.09, "Ru99": 0.07, "Ru100": 0.13, "C102": -1.09, "N114": -1.41, "N164": -1.09, "H165": 0.4, "sum over the atoms from the gas": 0.1}, "work_function_eV": 2.86, "dipole_e_Å": 2.0}, {"state": "the saddle", "is": "a saddle", "energy_eV": 0.74, "lengths_Å": {"H165–C102": 1.34, "N164–H165": 1.37, "N164–Ru100": 2.09, "C102–Ru78": 3.32, "C102–Ru79": 3.36, "C102–Ru99": 2.42, "N114–Ru98": 2.39}, "angles_deg": {"N164–H165–C102": 164, "Ru78–C102–H165": 119, "Ru79–C102–H165": 74, "Ru99–C102–H165": 78}, "imaginary_wavenumber_per_cm": 1372, "bonded_neighbours_Å": {"Ru78": "9 Ru at 2.53 to 2.77", "Ru79": "9 Ru at 2.54 to 2.73", "Ru98": "N114 2.39, 9 Ru at 2.64 to 2.77", "Ru99": "H104 1.98, C102 2.42, 9 Ru at 2.59 to 2.75", "Ru100": "N164 2.09, 9 Ru at 2.60 to 2.74", "C102": "H103 1.10, H104 1.15, H165 1.34, Si101 1.83, Ru99 2.42", "N114": "C115 1.47, C113 1.48, Si101 1.82, Ru98 2.39", "N164": "H167 1.01, H166 1.01, Ru100 2.09", "H165": "C102 1.34"}, "bader_charges_e": {"Ru78": -0.07, "Ru79": -0.03, "Ru98": 0.08, "Ru99": 0.08, "Ru100": 0.2, "C102": -1.18, "N114": -1.38, "N164": -1.12, "H165": 0.4}, "work_function_eV": 3.05, "dipole_e_Å": 1.83, "other_bonds_since_the_reactants": "Ru99–H104 formed"}, {"state": "the path's end", "is": "a minimum", "energy_eV": -0.46, "lengths_Å": {"H165–C102": 1.09, "N164–H165": 2.95, "N164–Ru100": 2.1, "C102–Ru78": 4.06, "C102–Ru79": 4.52, "C102–Ru99": 4.06, "N114–Ru98": 2.61}, "bonded_neighbours_Å": {"Ru78": "9 Ru at 2.54 to 2.74", "Ru79": "9 Ru at 2.54 to 2.74", "Ru98": "9 Ru at 2.64 to 2.77", "Ru99": "N164 2.14, 9 Ru at 2.58 to 2.77", "Ru100": "N164 2.10, 9 Ru at 2.58 to 2.76", "C102": "H103 1.09, H165 1.09, H104 1.09, Si101 1.87", "N114": "C115 1.47, C113 1.47, Si101 1.80", "N164": "H166 1.01, H167 1.02, Ru100 2.10, Ru99 2.14", "H165": "C102 1.09"}, "bader_charges_e": {"Ru78": -0.09, "Ru79": -0.04, "Ru98": 0.03, "Ru99": 0.14, "Ru100": 0.17, "C102": -0.76, "N114": -1.42, "N164": -1.12, "H165": -0.01}, "work_function_eV": 2.98, "dipole_e_Å": 1.9, "other_bonds_since_the_reactants": "Ru99–N164 formed, and Ru78–H104 parted"}, {"state": "the surface after the step", "is": "a minimum", "lengths_Å": {"N164–Ru100": 2.12}, "bonded_neighbours_Å": {"Ru78": "9 Ru at 2.56 to 2.71", "Ru79": "9 Ru at 2.54 to 2.74", "Ru98": "9 Ru at 2.57 to 2.72", "Ru99": "N164 2.12, 9 Ru at 2.60 to 2.74", "Ru100": "N164 2.12, 9 Ru at 2.59 to 2.77", "N164": "H167 1.01, H166 1.02, Ru99 2.12, Ru100 2.12"}, "bader_charges_e": {"Ru78": -0.08, "Ru79": -0.04, "Ru98": -0.08, "Ru99": 0.14, "Ru100": 0.16, "N164": -1.13}, "work_function_eV": 3.35, "dipole_e_Å": 1.58, "other_bonds_since_the_reactants": "Ru99–N164 formed"}, {"state": "the leaving gas", "is": "a molecule of SiC₅H₁₅N", "lengths_Å": {"H165–C102": 1.09}, "bonded_neighbours_Å": {"C102": "H103 1.09, H165 1.09, H104 1.09, Si101 1.87", "N114": "C113 1.45, C115 1.45, Si101 1.73", "H165": "C102 1.09"}, "bader_charges_e": {"C102": -0.73, "N114": -1.51, "H165": 0.0}, "homo_lumo_gap_eV": {"r²SCAN+rVV10": 4.76}}], "vibrations_at_its_top": {"method": "r²SCAN+rVV10, harmonic, with imaginary wavenumbers written as negative", "moving_atoms": "C5H17N2Si", "zero_point_energy_less_the_reactants_eV": -0.1, "wavenumbers_per_cm": [3571, 3470, 3101, 3083, 3081, 3068, 3033, 3031, 3009, 3003, 2977, 2970, 2915, 2891, 2873, 2328, 1549, 1494, 1483, 1467, 1459, 1451, 1445, 1437, 1427, 1424, 1401, 1394, 1346, 1282, 1266, 1260, 1230, 1159, 1123, 1092, 1030, 962, 914, 852, 835, 788, 780, 754, 733, 696, 680, 668, 658, 597, 531, 494, 445, 432, 375, 351, 345, 329, 311, 284, 260, 250, 232, 221, 208, 192, 184, 155, 134, 122, 105, 80, 54, 47, -1375]}, "positions_Å": {"the saddle": "Ru78 6.75 0.83 12.28; Ru79 4.03 0.82 12.27; Ru98 8.14 -1.56 12.41; Ru99 5.40 -1.53 12.35; Ru100 2.70 -1.55 12.35; Si101 6.75 -1.94 15.60; C102 5.45 -1.01 14.71; H103 5.09 -0.12 15.25; H104 6.05 -0.48 13.89; C105 6.60 -3.80 15.60; H106 5.57 -4.08 15.82; H107 7.25 -4.24 16.36; H108 6.86 -4.26 14.64; C109 6.83 -1.42 17.40; H110 6.82 -0.33 17.52; H111 7.70 -1.81 17.93; H112 5.94 -1.81 17.91; C113 8.70 -0.13 15.20; N114 8.33 -1.50 14.79; C115 9.41 -2.39 15.24; H116 8.95 -0.09 16.27; H117 7.89 0.57 14.99; H118 9.59 0.19 14.64; H119 9.23 -3.42 14.89; H120 9.50 -2.39 16.34; H121 10.37 -2.06 14.82; N164 2.85 -1.61 14.43; H165 4.21 -1.49 14.56; H166 2.44 -0.78 14.84; H167 2.39 -2.42 14.84", "the surface after the step": "Ru78 6.74 0.79 12.30; Ru79 4.05 0.83 12.27; Ru98 8.09 -1.56 12.30; Ru99 5.37 -1.55 12.37; Ru100 2.77 -1.54 12.36; N164 4.07 -1.52 14.04; H166 4.13 -0.68 14.60; H167 4.12 -2.32 14.67"}}], "rates": {"about": "Rates are by transition-state theory, from each named method's energies on r²SCAN+rVV10's structures, with a value for each temperature. The spread is the range of the methods' logarithms. rev-vdW-DF2 and optB88-vdW are close kin, so their agreement shows little. Gases are ideal, with their translation, rigid rotation, symmetry number and spin. Calculated vibrations are r²SCAN+rVV10's harmonic ones, of the whole molecule and of the surface's light atoms that it engages. A small imaginary one counts as real, and any under 50 cm⁻¹ is raised to that. Every site is taken to cover 0.2 nm², to match the calculated one, to ignore its neighbours and to trap each molecule that strikes it while it's empty. Desorption follows from that by detailed balance. “At once” marks a constant over kT/h, about 10¹³ s⁻¹, where this theory fails and no spread is given. A reaction's rate is how fast an unreacted site is converted for good, if that were its only reaction. A layer's group that leaves as a molecule counts as lost only once it's in the gas. The rate includes the wait for a molecule, so it can't exceed the collisions, and methods that all reach that limit may still differ on the barrier. Tunnelling, other conformers and a weakly bound molecule's free gliding are left out, so the spread isn't the whole error. These are single steps on an ideal face, and not rates of growth.", "celsius": [150, 250, 350, 450], "gas_pressure_Pa": 10, "log10_collisions_with_a_site_per_second": [4.8, 4.7, 4.7, 4.7], "the_whole_molecule": {"vibrations": "calculated", "entropy_of_adsorption_J_per_mol_K_at_250_C_and_1_bar": -150, "desorption": {"log10_prefactor_per_second_at_250_C": 16.4, "arrhenius_activation_energy_eV_at_250_C": {"r²SCAN+rVV10": 0.71, "rev-vdW-DF2": 0.55, "optB88-vdW": 0.59}, "log10_rate_constant_per_second": {"r²SCAN+rVV10": [7.9, 9.6, 10.6, 11.4], "rev-vdW-DF2": [9.8, 11.1, 11.9, 12.5], "optB88-vdW": [9.3, 10.7, 11.6, 12.2], "spread": [1.9, 1.5, 1.3, 1.1]}}, "log10_share_of_sites_taken_if_it_did_not_react": {"r²SCAN+rVV10": [-3.1, -4.8, -5.9, -6.7], "rev-vdW-DF2": [-5.0, -6.3, -7.2, -7.8], "optB88-vdW": [-4.5, -5.9, -6.9, -7.5], "spread": [1.9, 1.5, 1.3, 1.1]}}, "reactions": [{"equation": "C₅H₁₄NSi* + NH₃ → SiMe₃(NMe₂) + NH₂*", "vibrations": "calculated", "over_its_transition_state_from_the_bound_molecule": {"log10_prefactor_per_second_at_250_C": 13.4, "arrhenius_activation_energy_eV_at_250_C": {"r²SCAN+rVV10": 1.39, "rev-vdW-DF2": 1.33, "optB88-vdW": 1.31}, "log10_rate_constant_per_second": {"r²SCAN+rVV10": [-3.1, 0.0, 2.2, 3.7], "rev-vdW-DF2": [-2.4, 0.6, 2.7, 4.2], "optB88-vdW": [-2.1, 0.8, 2.8, 4.3], "spread": [1.0, 0.8, 0.6, 0.6]}}, "log10_reverse_rate_constant_per_second": {"r²SCAN+rVV10": [0.2, 2.5, 4.1, 5.3], "rev-vdW-DF2": [-0.2, 2.2, 3.9, 5.1], "optB88-vdW": [-1.3, 1.3, 3.1, 4.4], "spread": [1.5, 1.2, 1.0, 0.9]}, "desorption_of_its_by_product": {"log10_prefactor_per_second_at_250_C": 19.1, "arrhenius_activation_energy_eV_at_250_C": {"r²SCAN+rVV10": 0.98, "rev-vdW-DF2": 0.71, "optB88-vdW": 0.9}, "log10_rate_constant_per_second": {"r²SCAN+rVV10": [7.4, 9.6, 11.1, 12.2], "rev-vdW-DF2": [10.6, 12.2, "at once", "at once"], "optB88-vdW": [8.4, 10.4, 11.8, 12.8], "spread": [3.2, 2.6, null, null]}}, "log10_chance_that_a_colliding_molecule_reacts_before_it_leaves": {"r²SCAN+rVV10": [-11.1, -9.5, -8.5, -7.7], "rev-vdW-DF2": [-12.3, -10.5, -9.3, -8.4], "optB88-vdW": [-11.5, -9.9, -8.7, -7.9], "spread": [1.2, 1.0, 0.8, 0.7]}, "log10_rate_per_site_per_second": {"r²SCAN+rVV10": [-6.3, -4.8, -3.8, -3.0], "rev-vdW-DF2": [-7.5, -5.8, -4.6, -3.7], "optB88-vdW": [-6.7, -5.1, -4.0, -3.2], "spread": [1.2, 1.0, 0.8, 0.7]}}]}, "notes_on_the_results": {"doubts": ["The layer is crowded, in that its weakest molecule gains 0.4 eV less than a lone one in r²SCAN+rVV10. Any one molecule's loss can relieve that, so a fast loss may only thin the layer."]}, "run_times": ["r²SCAN+rVV10 relaxation, with the learned potential PET-MAD choosing the steps, 6 runs (145 to 167 atoms): 245 to 477 s each on 16 vCPUs (AMD EPYC).", "r²SCAN+rVV10 single point, with a search for lower electronic states, 9 runs (145 to 167 atoms): 2,165 to 2,673 s each on 16 vCPUs (AMD EPYC).", "r²SCAN+rVV10 relaxation of a molecule in the DFT code, with the learned potential PET-MAD choosing the steps, 2 runs (4 to 22 atoms): 13 to 92 s each on 8 vCPUs (AMD EPYC).", "r²SCAN+rVV10 single point of a molecule in the DFT code, with a search for lower electronic states, 2 runs (4 to 22 atoms): 14 to 65 s each on 8 vCPUs (AMD EPYC).", "search for the step's paths with the learned potential PET-MAD and D3(BJ) (167 atoms): 4,751 s on 32 vCPUs (AMD EPYC).", "r²SCAN+rVV10 search for saddles and their ends in the DFT code, with the learned potential PET-MAD choosing the steps (167 atoms): 7,113 s on 16 vCPUs (AMD EPYC).", "anneals by molecular dynamics, and relaxations with a learned potential, and not DFT (145 atoms): 56 s on one shared H100.", "rev-vdW-DF2 single point of a molecule in the DFT code, with a search for lower electronic states, 2 runs (4 to 22 atoms): 10 to 48 s each on 8 vCPUs (AMD EPYC, Intel Xeon).", "optB88-vdW single point of a molecule in the DFT code, with a search for lower electronic states, 2 runs (4 to 22 atoms): 10 to 119 s each on 8 vCPUs (AMD EPYC, Intel Xeon).", "RPBE single point of a molecule in the DFT code, with a search for lower electronic states, 2 runs (4 to 22 atoms): 6 to 28 s each on 8 vCPUs (AMD EPYC, Intel Xeon).", "rev-vdW-DF2 single point, with a search for lower electronic states (163 atoms): 1,082 s on 16 vCPUs (AMD EPYC).", "optB88-vdW single point, with a search for lower electronic states (163 atoms): 1,243 s on 16 vCPUs (AMD EPYC).", "RPBE single point, with a search for lower electronic states (163 atoms): 996 s on 16 vCPUs (AMD EPYC).", "rev-vdW-DF2 single points on 4 structures in the DFT code, with a search for lower electronic states (167 atoms): 3,729 s on 16 vCPUs (AMD EPYC).", "optB88-vdW single points on 4 structures in the DFT code, with a search for lower electronic states (167 atoms): 4,022 s on 16 vCPUs (Intel Xeon).", "RPBE single points on 4 structures in the DFT code, with a search for lower electronic states (167 atoms): 3,354 s on 16 vCPUs (AMD EPYC).", "r²SCAN+rVV10 force constants by finite differences in the DFT code, 8 runs (145 to 167 atoms): 1,776 to 6,230 s each on 16 vCPUs (AMD EPYC).", "r²SCAN+rVV10 force constants by finite differences in the DFT code, 2 runs (4 to 22 atoms): 52 to 1,736 s each on 8 vCPUs (AMD EPYC)."]}